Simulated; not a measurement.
{"what": "Modifying a surface, as before an etch: O replaced by 2 Br, on bare monoclinic ZrO₂(-111)", "coverage": "4 exchanges in the cell, which is 3.0 per nm², or 4/3 for each (1×1) cell of the unreconstructed face", "series": "The coverage changes, through 1, 2, 4, 7 and 9 in the cell.", "method": "Plane-wave PAW DFT in our DFT code, with a smooth cutoff centred on 570 eV, a Γ-centred 2×2 mesh, a dipole correction, and Gaussian smearing of 0.02 eV, extrapolated to zero. Slabs and gases were relaxed in r²SCAN+rVV10. RPBE, rev-vdW-DF2 and HSE06 are single points on the r²SCAN+rVV10 structures and lattice, and of those only rev-vdW-DF2 has dispersion. The cell keeps the untreated lattice, so a modified layer can be strained. Energies have no zero-point, thermal or spin–orbit terms, and none is a barrier. Each slab's energy had a search for lower electronic states, spin-polarised ones included (a lighter one in HSE06). Each gas is the lowest of a few shapes, in each functional's own lowest spin, which needn't be the measured ground state.", "starting_surface": "Zr₃₆O₇₂, over 133.1 Å². The slab was cut from the bulk crystal, with 3 trilayers, of which the lowest is held. Its back is bare and relaxed.", "search": "Basin hopping with short anneals, on the learned potentials PET-MAD-XS and PET-MAD-S (1.6), which have no spin, tried 8,862 structures, with the added atoms on the surface, in its bonds and beneath it. The lowest structures on like materials, at a neighbouring coverage (after a further search) and with other added elements were also tried here, first on a learned potential. The surface's own atoms could move, but none was added or lost beyond the exchange, which fixes only the net composition. A structure didn't count if a molecule had come off, if two like added atoms had bonded, if one lay among the held atoms, or if it stood over 6 Å above the starting top. DFT calculated 16 of them and relaxed 6, with PET-MAD-S choosing the optimiser's steps. The lowest in this cell needn't be the real surface's form, nor one that it can reach.", "known_errors": "This surface's values haven't been checked against measurements. On elemental metals, r²SCAN+rVV10 overbound 14 measured adatoms by a mean 12% of their bonds (0.41 eV), and RPBE erred by 5%. Against nine measured enthalpies of reactions among main-group gases, the bare electronic energies were off by a mean 2% (0.16 eV) in r²SCAN+rVV10, 8% in RPBE, 5% in rev-vdW-DF2 and 2% in HSE06. Against four of tungsten's fluorides, which also lack spin–orbit coupling, r²SCAN+rVV10 overbound by a mean 7% (0.9 eV). Removal energies haven't been checked against measurements, and aren't etch rates. They can jump by several eV between coverages, with how well the hole heals. Of about 1,600 whose remaining atoms another calculation also reached, a fifth were over 10% lower with the rest in its lowest known form. RPBE's removal energies can be far below the others'. In one test each on Si, TiN and HfO₂, relaxing the slabs in RPBE at its own volume raised them by 1, 5 and 19% (up to 0.65 eV), which closed under a fifth of that difference. A second search, twice as hard and from another seed, ended over 0.05 eV a cell above or below the first in 3 of 78 plain overlayers, and in 33 of 76 rebuilt layers. Those 33 differed by a median 3% of the mean reaction energy (0.04 eV), and four by over 10%. On the same structures and one k-point, VASP differed from our DFT code by a mean 0.7% in both 173 reaction energies (0.01 eV) and 100 removal energies (0.03 eV).", "lowest_structure_in_r²SCAN+rVV10": "The added atoms lie on the surface, and break none of its back bonds.", "reaction_energies_eV (negative is downhill)": [{"reaction": "O(surface) + 2 HBr(g) → 2 Br(surface) + H₂O(g)", "mean_from_the_starting_surface": {"r²SCAN+rVV10": -1.92, "RPBE": -0.76, "rev-vdW-DF2": -1.6, "HSE06": -1.51}, "methods_on_its_sign": "they agree", "mean_from_2_to_4_in_the_cell": {"r²SCAN+rVV10": -1.43, "RPBE": -0.28, "rev-vdW-DF2": -1.15, "HSE06": -1.02}}, {"reaction": "O(surface) + Br₂(g) → 2 Br(surface) + 1/2 O₂(g)", "mean_from_the_starting_surface": {"r²SCAN+rVV10": -0.48, "RPBE": 0.65, "rev-vdW-DF2": -0.07, "HSE06": 0.02}, "methods_on_its_sign": "they disagree, though the two with dispersion agree"}], "taking_off_an_atom": {"about": "The energy to take one atom of the surface into the gas, alone or with ligands from within 5 Å. PET-MAD-S ranked up to 12 unlike atoms that have enough within that reach, mostly with only their own and the nearest others, and DFT relaxed what the easiest of those left behind. That had no further search, so each value is an upper bound on its reaction's energy in this cell. A lone atom was taken from a modified site. Bonds and moves are net changes, since a like atom can drop into the hole. Only these products were tried.", "from_this_surface": [{"leaves_as": "ZrBr₄(g)", "its_unpaired_electrons_in_r²SCAN+rVV10": 0, "energy_eV": {"r²SCAN+rVV10": 5.92, "RPBE": 1.48, "rev-vdW-DF2": 5.06, "HSE06": 4.09}, "methods_on_the_sign": "they agree", "bonds_cut": {"Zr–O": 6, "Zr–Br": 6}, "net_bonds_gained_by_the_rest": {"Zr–Br": -1}, "its_ligands": "It had 1 of its 4 ligands, and took 3 from other atoms.", "atoms_tried": 8, "largest_move_of_the_rest_Å": 0.93}]}, "the_modified_layer": {"about": "All in r²SCAN+rVV10, as means over each group. For the surface's own atoms, two numbers are the values before and after the modification. Bonds are judged by distance. A back bond joins two of the starting surface's atoms, other than H and terminal groups, and counts as broken once it's 25% longer or another atom has gone into it. ICOHP (more negative for a stronger covalent bond, and not a bond energy) and the bond order ICOBI come from our DFT code's own, still provisional projection, and compare only between bonds of the same elements. Bader's charges are left out where their basins are in doubt. Löwdin's depend on the projection, and show only trends.", "added_atoms": [{"atoms": "6 Br, bonded to 2 Zr", "height_over_those_Å": 2.16, "Bader_charge_e": -0.63, "Löwdin_charge_e": -0.28, "Br–Zr": {"length_Å": 2.803, "range_Å": [2.69, 3.04], "ICOHP_eV": -2.66, "ICOBI": 0.48}}, {"atoms": "1 Br, bonded to 3 Zr", "height_over_those_Å": 1.71, "Bader_charge_e": -0.66, "Löwdin_charge_e": -0.24, "Br–Zr": {"length_Å": 2.867, "range_Å": [2.83, 2.91], "ICOHP_eV": -2.22, "ICOBI": 0.37}}, {"atoms": "1 Br, bonded to 1 Zr", "height_over_those_Å": 2.58, "Bader_charge_e": -0.63, "Löwdin_charge_e": -0.37, "Br–Zr": {"length_Å": 2.583, "ICOHP_eV": -4.37, "ICOBI": 0.86}}], "lowest_and_highest_added_atom_over_the_starting_top_Å": [0.53, 1.56], "mean_distance_to_the_nearest_like_added_atom_Å": {"Br": 3.63}, "the_surface's_atoms": [{"atoms": "8 Zr, bonded to 1 Br of the added atoms", "rise_Å": -0.04, "Bader_charge_e": [2.65, 2.62], "change_of_Löwdin_charge_e": -0.09, "back_bonds_an_atom": {"before": 6.4, "kept": 5.9, "lost_in_the_exchange": 0.5}, "kept_back_bonds": {"to": "O", "length_Å": [2.165, 2.143], "ICOHP_eV": [-4.04, -4.15], "ICOBI": [0.541, 0.538]}}, {"atoms": "4 Zr, bonded to 2 Br of the added atoms", "rise_Å": 0.01, "Bader_charge_e": [2.65, 2.59], "change_of_Löwdin_charge_e": -0.14, "back_bonds_an_atom": {"before": 6.0, "kept": 4.8, "lost_in_the_exchange": 1.2}, "kept_back_bonds": {"to": "O", "length_Å": [2.164, 2.103], "ICOHP_eV": [-4.07, -4.54], "ICOBI": [0.547, 0.604]}}], "broken_back_bonds_in_the_cell": 0}, "levels_eV": {"about": "The edges are the highest filled and lowest empty levels on the mesh, from the vacuum over the top face. The whole slab's are often states of its untreated back. They are a thin slab's, which may be surface states, and aren't the bulk's ionisation energy or electron affinity.", "edges": {"r²SCAN+rVV10": {"before": {"whole_slab": [-6.85, -2.73]}, "after": {"whole_slab": [-7.06, -4.14]}}, "HSE06": {"before": {"whole_slab": [-7.54, -2.34]}, "after": {"whole_slab": [-7.51, -3.78]}}}, "rise_of_the_vacuum_level_over_the_held_atoms'_potential": {"r²SCAN+rVV10": 1.25, "RPBE": 1.22, "rev-vdW-DF2": 1.09, "HSE06": 1.26}}, "other_structures": {"others_that_r²SCAN+rVV10_relaxed_to_within_0.01_to_0.2_eV_a_cell": 1, "some_with_other_sites_or_bonds (which needn't be the next lowest)": [{"r²SCAN+rVV10_energy_above_this_one_eV_a_cell": 1.34, "added_atoms": "7 Br bonded to 2 Zr; 1 Br bonded to 1 Zr. Broken bonds of the surface's own: 2."}]}, "structure": {"about": "Relaxed in r²SCAN+rVV10, in Cartesian Å, and without its 63 deepest atoms.", "cell": [[11.97, 0.0, 0.0], [-4.981, 11.115, 0.0], [0.0, 0.0, 28.0]], "added": ["Br 4.73 3.39 12.36", "Br 6.83 10.21 11.90", "Br 8.47 3.14 11.90", "Br 2.73 6.82 11.90", "Br 1.34 10.30 11.63", "Br 0.53 2.63 11.62", "Br 6.86 6.51 11.58", "Br -1.80 8.99 11.34"], "others": ["O 4.00 9.17 10.25", "O -2.32 5.45 10.23", "O 3.28 1.68 10.19", "Zr -1.35 3.58 9.93", "O 9.78 1.59 9.88", "Zr 4.94 7.31 9.87", "Zr 4.45 0.05 9.86", "O 0.11 5.19 9.85", "O 4.12 5.36 9.79", "Zr 4.54 3.37 9.79", "O 5.77 1.51 9.69", "Zr 5.18 10.74 9.59", "Zr -1.04 6.89 9.56", "O 0.86 7.62 9.49", "Zr 2.06 5.76 9.48", "Zr -3.87 9.46 9.47", "Zr 7.73 2.08 9.47", "O 6.56 3.90 9.44", "O 6.28 8.80 9.29", "Zr 2.21 9.17 9.22", "Zr 7.82 5.44 9.21", "Zr 1.52 1.75 9.18", "O 0.19 0.20 9.16", "O 2.42 3.74 8.92", "O -3.06 7.58 8.89", "O 8.05 0.05 8.85", "O -2.35 10.85 8.73", "O 8.94 3.66 8.62", "O 3.24 7.39 8.62", "O 0.40 10.11 8.44", "O -0.21 2.84 8.40", "O 6.13 6.42 8.39", "O 4.53 2.95 7.64", "O -1.10 6.60 7.61", "O 5.15 10.40 7.57", "O 1.67 5.70 7.31", "O 7.32 2.01 7.28", "O -3.99 9.38 7.23", "O 1.82 1.84 7.10", "O 8.15 5.61 7.09", "O 2.43 9.30 7.07"]}, "run_times": ["r²SCAN+rVV10 relaxation of the starting surface in our DFT code, with other functionals' single points (108 atoms): 527 s on 16 vCPUs (AMD EPYC).", "r²SCAN+rVV10 relaxations of a gas in our DFT code, with other functionals' single points, 5 runs (2 to 5 atoms): 143 to 800 s each on 8 vCPUs (AMD EPYC, Intel Xeon).", "relaxations with the treatment undone, on the learned potential PET-MAD-S (1.6): 98 s on 16 vCPUs (Intel Xeon 6975P-C).", "HSE06 single points in our DFT code, from r²SCAN+rVV10's states, 2 runs (108 to 112 atoms): 49 to 71 s each on one H200.", "basin hopping on the learned potentials PET-MAD-XS and PET-MAD-S (1.6), 3 runs (112 atoms): 1,805 to 2,156 s each on 16 vCPUs (AMD EPYC).", "r²SCAN+rVV10 relaxations of a coverage's candidates in our DFT code, with other functionals' single points (112 atoms): 1,771 s on 16 vCPUs (AMD EPYC).", "relaxations with a learned potential, and not DFT, 3 runs (112 atoms): 1 to 2 s each on one shared H100.", "r²SCAN+rVV10 relaxations of the surfaces that products leave behind, in our DFT code, with other functionals' single points (107 atoms): 802 s on 16 vCPUs (AMD EPYC)."]}